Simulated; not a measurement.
{"formula": "Y2Pd5Cu5", "space_group": "Pmmm", "property": "optical response and colour of a metal", "method": {"name": "r²SCAN", "program": "dft", "known_error": "In our tests on 21 metals, its reflectance near 633 nm missed the measured one by 4 percentage points in the median, but by 19 to 28 in copper, TiN and AuAl₂, and in an earlier test by 38 in VN."}, "notes": ["The spectrum is that of independent particles, without local fields or spin–orbit coupling. The free electrons' damping isn't calculated, but taken as 0.1 eV. The transitions between bands are smeared by 0.1 eV, and their lifetimes, which would smooth peaks and dips, are left out.", "A reflectance is a flat surface's at normal incidence, and the colour is that of its mirror reflection in daylight. They and ε are means over polarisations. The film is free-standing and has that mean ε, and the sunlight is AM1.5G. The sphere is far smaller than the wavelength, and a value for a range is a mean over photon energy.", "r²SCAN puts the filled d bands of Cu too high, so any transitions from them begin too low, in a true metal by some tenths of an eV.", "The lowest plasmon is taken as the first energy at which ε₁ rises through zero with an ε₂ under 2, or under 5 if that zero is sharp. The strongest peak of energy loss can lie far higher. Over 8 eV ε₁ often grazes zero, so the plasmon can be many eV wide, and another zero could have counted. Its energy hasn't been tested against measurement."], "structure": {"cell": {"a": 4.043, "b": 5.382, "c": 8.905}, "sites": [["Y", "1a", 0, 0, 0], ["Y", "1g", 0, 0.5, 0.5], ["Pd", "1d", 0.5, 0, 0.5], ["Pd", "4v", 0.5, 0.2495, 0.2399], ["Cu", "1f", 0.5, 0.5, 0], ["Cu", "2q", 0, 0, 0.3314], ["Cu", "2r", 0, 0.5, 0.1527]], "relaxed_in": "r²SCAN", "starting_structure": "a guess, made by putting other elements into another crystal's structure, and relaxing or resizing it with learned potentials"}, "values": {"unscreened_plasma_energy_of_free_electrons_eV": 4.32, "least_unscreened_plasma_energy_over_polarisations_eV": 3.51, "polarisation_of_plasmon_and_onset": "along a", "lowest_plasmon_eV": 8.1, "interband_onset_eV": null, "reflectance_percent": {"450 nm": 61, "550 nm": 63, "633 nm": 64, "650 nm": 64}, "permittivity_at_633_nm": {"ε1": -7.8, "ε2": 23}, "interband_ε2": {"0.5 eV": 57, "0.75 eV": 43, "1 eV": 32, "1.25 eV": 34, "1.5 eV": 31, "2 eV": 22, "3 eV": 9.8, "5 eV": 5.1}, "plasmonic_quality_−ε1/ε2_at_633_nm": 0.35, "colour_CIELAB": {"L*": 83, "a*": 0, "b*": 2, "C*": 2}, "sunlight_absorbed_by_an_opaque_piece_percent": 36, "daylight_through_a_10_nm_film_percent": 22, "width_of_hyperbolic_range_eV": 0.0, "absorption_of_a_small_sphere_in_water_um2_per_um3": {"400 to 700 nm": 17, "700 to 1350 nm": 4.0}, "mean_interband_ε2_from_800_to_2500_nm": 38}, "ground_state": {"method": "r²SCAN", "program": "dft", "energy_above_hull_meV_per_atom": 84, "magnetic_order": "none"}, "notes_on_the_results": {"notes": ["The free electrons' plasma energy is 4.32 eV (5.6 along a, 3.5 along b and 3.5 along c). The plasmon is given for light polarised along a, where the crystal conducts best. With the transitions between bands, the lowest plasmon lies at 8.10 eV, where that polarisation's ε₁ rises through zero and ε₂, with the free electrons' part, is 1.6.", "For light polarised along a, the ε₂ of the transitions between bands is already over 1 at 0.3 eV, the lowest energy that is looked at, so no onset is given. A clear window, in which it stays under 1 just above the plasmon, is looked for only where the plasmon lies under 5 eV.", "At 633 nm, depending on the polarisation, it reflects 70% along a, 61% along b and 60% along c, a contrast of 10 points.", "The absorption of a small sphere of it in water has no strong, clear peak between 0.5 and 5 eV, but rises to 95 μm² per μm³ by 5 eV. The sphere's plasmon needs ε₁ near −3.5 and a small ε₂.", "From 0.76 eV to 1.60 eV, ε₁ is negative for one polarisation and positive for another. But to count as hyperbolic it has to be larger in size than ε₂ in both, and no such range is 0.05 eV wide. Within that stretch it comes nearest at 1.12 eV, where ε is −26 + 30i along a, 15 + 32i along b and 4.7 + 38i along c.", "The remaining notes are on the crystal's structure and ground state.", "Another structure of this formula, one from Alexandria in space group Pmmm too but with its atoms arranged differently, lies 46 meV per atom below the crystal."]}, "run_times": {"this_property": ["r²SCAN single point with independent-particle optics (12 atoms, 320 k-points, 160-point k-mesh for the optics, 200 bands, k·p interpolation between the k-points): 95 s on 4 vCPUs (AMD EPYC)."]}}